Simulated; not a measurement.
{"property": "how strain changes a point defect's energies", "host": "bcc Ta", "formula": "Ta", "defect": "Ge on a site of Ta", "symbol": "Ge_Ta", "method": "Plane-wave PAW DFT, in a supercell of 128 sites with 6×6×6 k-points, Methfessel–Paxton smearing of 0.2 eV and the defect's own symmetry, at 0 K and without vibrations, dispersion or spin–orbit coupling. It started on that site and was rattled and relaxed, and no other site was searched. PBEsol relaxed the atoms to 0.005 eV/Å without strain, and to 0.01 at each strain of the series. r²SCAN and RPBE each moved the atoms again, without strain. Each method has its own lattice and elastic constants, and its cutoff's middle is 390 eV in PBEsol, 450 eV in r²SCAN and 390 eV in RPBE. Each relaxed cell was searched for lower electronic states of that symmetry. A strained one starts from the unstrained structure and magnetic order, so another form may come lower under strain. Dipoles come from the stress less the perfect supercell's, averaged over the defect's own symmetry.", "known_error": "On about 4×4×4 k-points the main method (PBEsol, or RPBE in Fe, Co and Ni) missed 63 measured volumes of solutes and vacancies in elemental metals by just over 25% of their mean size on average, with every clear sign right, which narrowly fails a mark that was set beforehand. It was worst in iron and for both vacancies that were checked, whose contractions came out about twice the measured ones. No compound was checked. The series' departures from straight lines depend on the k-mesh, and are unsure.", "definitions": "Strain and stress are positive in tension. The conventional cell's a lies along x and its b in the plane of x and y, and tensors are listed as xx, yy, zz, yz, xz and xy. The elastic dipole is minus the formation energy's slope in the strain, with the atoms' chemical potentials fixed. The relaxation volume is that energy's slope in the pressure, where 1 Å³ is 6.24 meV/GPa. It's the crystal's change of volume at a fixed number of sites. An atom's listed neighbours are only its nearest, and may leave out bonds that are over about a tenth longer. Under biaxial strain the crystal is a film on the named plane with a free face, and under uniaxial stress a bar along the named direction with free sides, both by linear elasticity.", "notes": [], "host_crystal": {"space_group": "Im-3m", "a_b_c_Å": {"PBEsol": [3.281, 3.281, 3.281], "r²SCAN": [3.304, 3.304, 3.304], "RPBE": [3.339, 3.339, 3.339]}, "volume_per_atom_Å3": {"PBEsol": 17.65, "r²SCAN": 18.04, "RPBE": 18.61}, "bulk_modulus_GPa": {"PBEsol": 206, "r²SCAN": 201, "RPBE": 186}, "elastic_constants_in_PBEsol_GPa": {"C11": 286, "C12": 166, "C44": 77}}, "structure_in_PBEsol": {"point_group_within_0.04_Å": "m-3m", "in_words": "One Ge has 8 Ta at 2.85 Å, and lies on a site of Ta, which in the perfect crystal has 8 neighbours at a mean 2.84 Å.", "nearest_atoms_Å": ["Ge 0.00 0.00 0.00", "Ta 1.65 1.65 -1.65", "Ta -1.65 -1.65 1.65", "Ta -1.65 -1.65 -1.65", "Ta -1.65 1.65 -1.65", "Ta 1.65 1.65 1.65", "Ta 1.65 -1.65 -1.65", "Ta 1.65 -1.65 1.65", "Ta -1.65 1.65 1.65"]}, "Bader_charges_and_volumes_in_PBEsol": "Ge -0.88 e and 18.7 Å³", "elastic_dipole_eV": {"PBEsol": [-3.5, -3.5, -3.5, 0.0, 0.0, 0.0], "r²SCAN": [-3.8, -3.8, -3.8, 0.0, 0.0, 0.0], "RPBE": [-3.2, -3.2, -3.2, 0.0, 0.0, 0.0]}, "relaxation_volume_Å3": {"PBEsol": -2.7, "r²SCAN": -3.0, "RPBE": -2.8}, "slopes_of_the_formation_energy": {"meV_per_%_of_biaxial_strain": {"(1 1 0)": {"PBEsol": 33, "r²SCAN": 37, "RPBE": 32}}, "meV_per_%_of_strain_under_uniaxial_stress": {"[1 0 0]": {"PBEsol": 9, "r²SCAN": 10, "RPBE": 8}}}, "agreement_of_the_methods": "Each of the defect's volumes and slopes has 3 methods. Of the 3 that aren't close to zero, they agree on every sign, and their range is a median 13% of the largest size.", "series_in_PBEsol": {"hydrostatic_pressure": {"volume_change_%": [-1.5, 0.0, 1.5], "pressure_GPa": [3.18, 0.0, -3.0], "defect": {"change_in_formation_energy_meV": [-55, 0, 50], "mean_distance_from_Ge_to_its_8_nearest_Ta_Å": [2.832, 2.85, 2.868]}}, "biaxial_strain_on_(1 1 0)": {"strain_%": [-2.0, -1.0, 0.0, 1.0, 2.0], "stress_GPa": [-6.45, -3.11, 0.0, 2.81, 5.25], "volume_change_per_unit_strain": 0.96, "defect": {"change_in_formation_energy_meV": [-111, -45, 0, 23, 30], "mean_distance_from_Ge_to_its_8_nearest_Ta_Å": [2.825, 2.838, 2.85, 2.861, 2.87]}}, "uniaxial_stress_along_[1 0 0]": {"strain_%": [-1.0, 0.0, 1.0], "stress_GPa": [-1.66, 0.0, 1.61], "volume_change_per_unit_strain": 0.26, "defect": {"change_in_formation_energy_meV": [-15, 0, 3], "mean_distance_from_Ge_to_its_8_nearest_Ta_Å": [2.846, 2.85, 2.853]}}}, "run_times": ["PBEsol relaxation, in the DFT code (128 atoms): 75 s on 32 vCPUs (AMD EPYC).", "PBEsol relaxation and search for lower states of the perfect supercell, in the DFT code (128 atoms): 123 s on 32 vCPUs (AMD EPYC).", "PBEsol relaxation and search for lower states, in the DFT code (128 atoms): 1,158 s on 32 vCPUs (AMD EPYC 9755).", "PBEsol relaxations and searches for lower states under strain of the perfect supercell, in the DFT code, 3 runs (128 atoms): 315 to 1,614 s each on 32 vCPUs (AMD EPYC).", "PBEsol relaxations and searches for lower states under strain, in the DFT code, 3 runs (128 atoms): 1,068 to 7,006 s each on 32 vCPUs (Intel Xeon).", "r²SCAN relaxation and search for lower states of the perfect supercell, in the DFT code (128 atoms): 304 s on 32 vCPUs (AMD EPYC).", "r²SCAN relaxation and search for lower states, in the DFT code (128 atoms): 2,440 s on 32 vCPUs (Intel Xeon).", "RPBE relaxation and search for lower states of the perfect supercell, in the DFT code (128 atoms): 116 s on 32 vCPUs (AMD EPYC).", "RPBE relaxation and search for lower states, in the DFT code (128 atoms): 1,267 s on 32 vCPUs (Intel Xeon)."]}